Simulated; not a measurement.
{"formula": "AgAlP2Se6", "space_group": "C2", "property": "quasiparticle band gap", "method": {"name": "G₀W₀ from r²SCAN with the DFT code's correction for the incomplete basis, without phonons or spin–orbit coupling, but for the values that name the coupling", "program": "The DFT code, with the basis correction from", "known_error": "In our tests on 29 compounds of Ag, G₀W₀ from r²SCAN with the basis correction and the self-energy's diagonal alone missed 16 measured band gaps by 0.2 eV on average (by 7% in the median) and by 0.4 at worst, and was too wide in 4 and too narrow in 12. It lay from 0.27 eV below to 0.70 eV above the 13 measured optical gaps, which excitons can lower, and differed from them by 9% in the median. Spin–orbit coupling was included in those tests."}, "notes": ["For the gap with spin–orbit coupling, each band edge is moved as the coupling moves it in r²SCAN.", "Coordinates of k are in the reciprocal axes of the conventional cell."], "structure": {"cell": {"a": 6.341, "b": 10.994, "c": 7.059, "beta": 106.72}, "sites": [["Ag", "2a", 0, 0, 0], ["Al", "2a", 0, 0.6662, 0], ["P", "4c", 0.0528, 0.3334, 0.1644], ["Se", "4c", 0.2189, 0.5093, 0.2535], ["Se", "4c", 0.225, 0.6756, 0.7502], ["Se", "4c", 0.2465, 0.8146, 0.2508]], "relaxed_in": "r²SCAN+rVV10", "starting_structure": "a calculated one from the Materials Project"}, "values": {"band_gap_eV": 2.28, "gap_type": "indirect", "valence_top_at": "zone-boundary point k = (0, 1, 0)", "conduction_bottom_at": "Γ", "least_direct_gap_eV": 2.56, "least_direct_gap_at": "Γ", "numerical_error_eV": 0.25, "quasiparticle_weight_at_valence_top": 0.77, "quasiparticle_weight_at_conduction_bottom": 0.79, "gap_between_the_same_states_in_r²SCAN_eV": 1.48, "gap_between_the_same_states_with_bare_exchange_eV": 7.9, "band_gap_with_spin_orbit_eV": 2.27, "least_direct_gap_with_spin_orbit_eV": 2.53}, "measured": ["Measured on AgAlP2Se6 (monoclinic): band gap 2.42 eV."], "ground_state": {"method": "r²SCAN+rVV10", "program": "dft", "energy_above_hull_meV_per_atom": 0, "band_gap_eV": 1.46, "magnetic_order": "none"}, "notes_on_the_results": {"notes": ["G₀W₀ starts from r²SCAN without rVV10, whose gap on this structure is 1.48 eV.", "On 64 k-points, with the screening and the empty bands cut off at 100 eV, G₀W₀'s gap is an unconverged 2.09 eV between the final edge states. Extrapolating the mesh, from 24 and 64 points, changes that by +0.01 eV. The DFT code's own correction for the incomplete basis, taken from two further runs on that finer mesh, one without it and one with it and with the program's own choice of bands and screening cutoff, changes it by +0.18 eV. The numerical error is about ±0.25 eV, mostly from the basis. The basis's share of that error isn't measured for this crystal, but is taken as 40% of the correction, and at least 0.25 eV.", "The compact d levels of Ag converge very slowly with the basis in GW, so where they form a band edge, the gap rests on the DFT code's correction for that basis, and may be off by a few tenths of an eV.", "Spin–orbit coupling changes r²SCAN's gap by under 0.02 eV.", "As is usual, this G₀W₀ takes only the self-energy's diagonal, and linearises the quasiparticle equation. The weights Z are from the runs without the basis correction.", "The DFT code gives the quasiparticle levels and their correction for the basis, and our own scripts extrapolate them in k-points and interpolate them onto a denser mesh of k-points."]}, "run_times": {"this_property": ["G₀W₀@r²SCAN quasiparticle energies with their ground state (10 atoms, 24 k-points, 599 bands, 100 eV screening cutoff): 35 s on 16 vCPUs (Intel Xeon).", "G₀W₀@r²SCAN quasiparticle energies with their ground state (10 atoms, 4×4×4 k-mesh, 599 bands, 100 eV screening cutoff): 39 s on 60 vCPUs (Intel Xeon).", "r²SCAN+rVV10 single point with band energies, 2 runs (10 atoms, 45 k-points): 11 s (bands at 1 k-point) and 16 s (bands at 24 k-points) on 4 vCPUs (Intel Xeon).", "G₀W₀@r²SCAN quasiparticle energies without the basis correction, with their ground state (10 atoms, 4×4×4 k-mesh, 599 bands, 100 eV screening cutoff): 10 min on 4 vCPUs (Intel Xeon).", "G₀W₀@r²SCAN quasiparticle energies with the basis correction, with their ground state (10 atoms, 4×4×4 k-mesh, 375 bands, 100 eV screening cutoff): 11 min on 4 vCPUs (Intel Xeon).", "r²SCAN single point, 2 runs (10 atoms): 11 s (45 k-points) and 34 s (180 k-points) on 4 vCPUs (AMD EPYC).", "r²SCAN single point with band energies (10 atoms, 45 k-points, bands at 108 k-points): 12 s on 16 vCPUs (AMD EPYC).", "r²SCAN single point with band energies, 2 runs (10 atoms, 45 k-points): 12 s (bands at 10 k-points) and 15 s (bands at 20 k-points) on 4 vCPUs (AMD EPYC).", "r²SCAN+SOC single point with band energies (10 atoms, 45 k-points, with a search for the band edges over many further k-points): 26 s on 16 vCPUs (Intel Xeon).", "r²SCAN single point with band energies (10 atoms, 45 k-points, bands at 1 k-point): 11 s on 4 vCPUs (Intel Xeon).", "Together these used 2.6 vCPU-hours."]}}